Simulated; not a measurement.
{"formula": "K2TlCuBr5", "space_group": "Cmc2_1", "property": "electric field gradients and quadrupole couplings", "method": {"name": "r²SCAN+U+rVV10 (U = 3 eV on Cu)", "program": "dft", "known_error": "In our tests on 74 crystals, none a known magnet or with a U, 83 quadrupole couplings lay typically 10% from the measured ones, but small ones can be far off, and in four salts with nearly degenerate d orbitals Fe's Mössbauer splittings were mostly 1.6 to 3 times too large."}, "notes": ["The gradients are for atoms at rest. Vzz is the tensor's principal value of largest size. A coupling is the size of eQVzz/h, for the isotope's tabulated quadrupole moment Q (Stone, IAEA, INDC(NDS)-0833, 2021). A site's number counts its element's sites in the structure's order.", "Spin–orbit coupling is left out, which can move the gradients at and beside Tl. In our tests it moved some heavy elements' by next to nothing, and Bi's in Bi₂Se₃ by over half.", "We haven't compared a gradient at Tl with measurement, so the known error doesn't cover it.", "The gradients are those of the magnetic state, whose order, uneven filling of the orbitals or slight distortion can give a site a gradient or an asymmetry that the structure's symmetry forbids. Where it makes a site's atoms differ, the largest is given. An NQR line leaves out the hyperfine field of that order, which would split it.", "The remaining notes are on the crystal's structure and ground state.", "r²SCAN+U+rVV10 can choose the wrong magnetic order, or give one to a crystal that really has none."], "caution": "Some of these results are doubtful; see the notes after them.", "values": {"sites": {"K1": {"Vzz_1e21_V_per_m2": -0.95, "asymmetry": 0.8, "isotope": "39K", "quadrupole_coupling_size_MHz": 1.38, "highest_NQR_line_MHz": 0.761}, "K2": {"Vzz_1e21_V_per_m2": 0.85, "asymmetry": 0.51, "isotope": "39K", "quadrupole_coupling_size_MHz": 1.24, "highest_NQR_line_MHz": 0.649}, "Tl": {"Vzz_1e21_V_per_m2": -6.65, "asymmetry": 0.16}, "Cu": {"Vzz_1e21_V_per_m2": 2.56, "asymmetry": 0.14, "Vzz_axis": "towards a neighbouring Br", "isotope": "63Cu", "quadrupole_coupling_size_MHz": 13.6, "highest_NQR_line_MHz": 6.84}, "Br1": {"Vzz_1e21_V_per_m2": -14.4, "asymmetry": 0.13, "isotope": "79Br", "quadrupole_coupling_size_MHz": 107, "highest_NQR_line_MHz": 53.8}, "Br2": {"Vzz_1e21_V_per_m2": -15.4, "asymmetry": 0.16, "isotope": "79Br", "quadrupole_coupling_size_MHz": 115, "highest_NQR_line_MHz": 57.7}, "Br3": {"Vzz_1e21_V_per_m2": -2.73, "asymmetry": 0.99, "isotope": "79Br", "quadrupole_coupling_size_MHz": 20.4, "highest_NQR_line_MHz": 11.7}, "Br4": {"Vzz_1e21_V_per_m2": 18.2, "asymmetry": 0.16, "isotope": "79Br", "quadrupole_coupling_size_MHz": 136, "highest_NQR_line_MHz": 68.2}, "Br5": {"Vzz_1e21_V_per_m2": 16.4, "asymmetry": 0.11, "isotope": "79Br", "quadrupole_coupling_size_MHz": 122, "highest_NQR_line_MHz": 61.2}}}, "structure": {"cell": {"a": 4.299, "b": 18.604, "c": 13.529}, "sites": [["K", "4a", 0, 0.108, 0], ["K", "4a", 0, 0.1282, 0.3547], ["Tl", "4a", 0, 0.1976, 0.6568], ["Cu", "4a", 0, 0.4534, 0.2776], ["Br", "4a", 0, 0.0341, 0.6864], ["Br", "4a", 0, 0.2872, 1.0033], ["Br", "4a", 0, 0.3202, 0.3186], ["Br", "4a", 0, 0.3533, 0.6767], ["Br", "4a", 0, 0.4876, 0.9345]], "relaxed_in": "r²SCAN+U+rVV10 (U = 3 eV on Cu)", "starting_structure": "a calculated one from the Alexandria database"}, "ground_state": {"method": "r²SCAN+U+rVV10", "program": "dft", "energy_above_hull_meV_per_atom": 38, "magnetic_order": "antiferromagnetic", "kind_of_order_is_decided_in_this_method": false}, "notes_on_the_results": {"notes": ["Among the atoms of Cu, Vzz lies along 2 different directions.", "By Löwdin's projections, Cu's d orbitals hold 9.87 electrons, and dxy + dx²−y² − (dxz + dyz)/2 − dz² is 0.00, with z along the axis of Vzz. These counts move charge from anions to cations, so they compare only between sites with like neighbours, and to about 0.03 electron. A positive imbalance makes Vzz more positive, but uneven p orbitals, which aren't counted, often outweigh it.", "Where the asymmetry is near 1, Vzz's sign and axis say little.", "The remaining notes are on the crystal's structure and ground state.", "The magnetic order is undecided, since the lowest states are too close to rank with confidence.", "Where a spin is spread over several atoms, as here, the gap in r²SCAN+U+rVV10 was mostly from a tenth to nearly all of HSE06's in our tests."]}, "run_times": {"this_property": ["r²SCAN+U+rVV10 single point with electric field gradients, 2 runs (18 atoms, spin-polarised): 3.5 min (180 k-points) and 10 min (432 k-points) on 16 vCPUs (Intel Xeon).", "r²SCAN+U+rVV10 single point (18 atoms, 180 k-points, spin-polarised): 3.6 min on 16 vCPUs (Intel Xeon).", "Together these used 4.5 vCPU-hours."]}}